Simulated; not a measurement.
{"formula": "AgIn3P2Te2", "space_group": "P-4m2", "property": "piezoelectric response", "method": {"name": "r²SCAN+rVV10, from the Berry phases and stresses of strained cells, the Born charges and the vibrations at Γ, at 0 K, with the response to a field in r²SCAN", "program": "dft", "known_error": "In our tests of r²SCAN on three crystals like wurtzite, d₃₃ was 2 to 20% from the measured one, and a soft crystal's coefficients, or those whose electrons' and atoms' parts largely cancel, can be much further off."}, "notes": ["The coefficients are the independent ones of one domain, in Voigt's notation, with x along a and y in the plane of a and b. e is for a held strain, and d for a free crystal.", "The remaining notes are on the crystal's structure and ground state.", "The ground state's two gaps alone don't show whether spin–orbit coupling has inverted the bands.", "r²SCAN+rVV10 puts Cu's and Ag's filled d levels too high, so such a compound's gap is typically 0.6 to 1.1 eV too narrow, and can close.", "With spin–orbit coupling a gap in r²SCAN+rVV10 is usually too narrow, unless the bands are inverted, so it needn't be nearer the real one than the gap without."], "caution": "Some of these results are doubtful; see the notes after them.", "values": {"largest_longitudinal_e_C_per_m2": 0.06, "largest_longitudinal_d_pC_per_N": 1.1, "largest_shear_d_pC_per_N": 2.9, "size_of_hydrostatic_d_pC_per_N": 0.0, "largest_longitudinal_g_mV_m_per_N": 9.3, "largest_thickness_coupling_k2_percent": 0.0, "largest_shear_thickness_coupling_k2_percent": 0.1, "largest_clamped_film_e31f_C_per_m2": 0.09, "largest_harvesting_figure_GPa": 0.1, "e_C_per_m2": {"e15": 0.03, "e31": 0.09}, "d_pC_per_N": {"d15": 1.3, "d31": 1.4}, "elastic_constants_GPa": {"C11": 91.4, "C12": 29.8, "C13": 47.0, "C33": 76.5, "C44": 23.1, "C66": 13.3}}, "structure": {"cell": {"a": 4.301, "c": 12.629}, "sites": [["Ag", "1a", 0, 0, 0], ["In", "1d", 0, 0, 0.5], ["In", "2f", 0.5, 0.5, 0.2755], ["P", "2g", 0, 0.5, 0.3877], ["Te", "2g", 0, 0.5, 0.8642]], "relaxed_in": "r²SCAN+rVV10", "starting_structure": "a calculated one, made by putting other elements into a structure from the Materials Project or the Crystallography Open Database and relaxing it with the learned potential PET-OMat"}, "ground_state": {"method": "r²SCAN+rVV10", "program": "dft", "energy_above_hull_meV_per_atom": 25, "magnetic_order": "none"}, "notes_on_the_results": {"notes": ["The longitudinal e is largest in size along (x, y, z) = (0.82, 0.00, 0.58), at +0.06 C/m². Of that, −0.78 comes from the electrons with the atoms held, and +0.84 from the atoms' shifts.", "A plate's most nearly longitudinal thickness vibration has a coupling k² of under 0.1%, however the plate is cut. A shear thickness vibration's k² is up to 0.1%, with the normal along (x, y, z) = (0.48, 0.48, 0.74). Its motion is along (x, y, z) = (0.71, −0.71, 0.00), with an e of 0.06 C/m² in size and a stiffness at zero field of 26.6 GPa. The static permittivity along that normal is 12.7.", "In a film that its substrate holds in the plane, the transverse coefficient e₃₁,f, which is the charge on its faces for a stretch in the plane, is up to 0.09 C/m² in size, with the film's normal along c. With that normal, e₃₁,f is −0.09 C/m² for a stretch along (x, y, z) = (0.00, 1.00, 0.00), against +0.09 for one across that. Of the −0.09, +0.58 comes from the electrons with the atoms held, and −0.67 from the atoms' shifts. The harvesting figure e₃₁,f²/ε is up to 0.1 GPa, with the normal along c, where the film's relative permittivity is 12.3.", "In size, the largest longitudinal d is 1.1 pC/N, along (x, y, z) = (0.82, 0.00, 0.58). The largest voltage coefficient g of a plate with electrodes on its faces, which is d over the free crystal's permittivity, both along its normal, is 9.3 mV m/N, along (x, y, z) = (0.81, 0.00, 0.58). The largest shear coefficient of any cut is 2.9 pC/N in size, with the field along c, and the shear in the plane normal to the field. The crystal isn't polar, so an equal pressure on all sides gives no polarisation.", "No total e here reaches 0.1 C/m², and two programs' values can differ by 0.02 C/m², so e and the figures that follow from it are rough.", "Spin–orbit coupling may invert the bands, and these values, which leave it out, could then be far off."]}, "run_times": {"this_property": ["r²SCAN+rVV10 finite-difference Γ-point phonons with their ground state (8 atoms, 144 k-points): 72 s on 16 vCPUs (AMD EPYC).", "r²SCAN DFPT permittivity and Born charges with their ground state (8 atoms, 144 k-points, 1,125-point k-mesh for the density and further k-points of its own for the field's response): 57 s on 16 vCPUs (AMD EPYC).", "r²SCAN+rVV10 single point with Berry-phase polarisation (8 atoms, 484 k-points): 61 s on 4 vCPUs (AMD EPYC).", "r²SCAN+rVV10 single point with Berry-phase polarisation, 4 runs (8 atoms, 484 k-points): 36 to 59 s each on 16 vCPUs (AMD EPYC), summing to 3.1 min.", "Together these used 89 vCPU-minutes."]}}